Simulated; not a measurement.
{"formula": "C11H14N2O4", "space_group": "P2_1", "property": "Bader charges", "method": {"name": "r²SCAN+rVV10, with Bader's analysis of the density", "program": "our DFT code", "known_error": "In our tests on over 100 crystals, our DFT code's and VASP's mean charges of an element differed by 0.01 e in the median, and by about 0.3 e at most, in perchlorates, where our DFT code's match a calculation with all the electrons."}, "notes": ["Sites are numbered by element in the order of the structure's list, and are given only where an element's atoms differ by 0.05 e or more.", "A Bader charge is not an oxidation state: in a salt it's usually smaller, and in an alloy it also counts how the atoms share the space.", "Our own script averages the atoms' charges, and gives any maximum of the density on a bond between two like atoms of a non-metal or metalloid to those atoms.", "The remaining notes are on the crystal's structure and ground state.", "In a crystal of molecules, the gap in r²SCAN+rVV10 was typically 35 to 45% narrower than by G₀W₀ in our tests."], "structure": {"cell": {"a": 6.733, "b": 11.847, "c": 6.759, "beta": 101.66}, "sites": [["C", "2a", 0.0348, 0, 0.2945], ["C", "2a", 0.0508, 0.3922, 0.7419], ["C", "2a", 0.0719, 0.7981, 0.2661], ["C", "2a", 0.0939, 0.8903, 0.785], ["C", "2a", 0.1051, 0.5969, 0.7265], ["C", "2a", 0.1192, 0.4307, 0.2594], ["C", "2a", 0.2452, 0.0103, 0.3459], ["C", "2a", 0.2585, 0.9759, 0.8412], ["C", "2a", 0.2835, 0.8085, 0.3121], ["C", "2a", 0.3673, 0.9154, 0.3546], ["C", "2a", 0.4146, 0.7067, 0.3121], ["H", "2a", 0.004, 0.7154, 0.2338], ["H", "2a", 0.1225, 0.2128, 0.2377], ["H", "2a", 0.1278, 0.5118, 0.3362], ["H", "2a", 0.1765, 0.443, 0.121], ["H", "2a", 0.2193, 0.3708, 0.3531], ["H", "2a", 0.2145, 0.3848, 0.7823], ["H", "2a", 0.3162, 0.0918, 0.3795], ["H", "2a", 0.3428, 0.1841, 0.0188], ["H", "2a", 0.3786, 0.6627, 0.167], ["H", "2a", 0.3897, 0.6464, 0.4271], ["H", "2a", 0.468, 0.8594, 0.8743], ["H", "2a", 0.4248, 0.2286, 0.6591], ["H", "2a", 0.4783, 0.6891, 0.8025], ["H", "2a", 0.4697, 0.4264, 0.6097], ["O", "2a", 0.2156, 0.0759, 0.8508], ["O", "2a", 0.2865, 0.585, 0.7261], ["O", "2a", 0.3985, 0.2311, 0.1362], ["O", "2a", 0.4488, 0.9424, 0.8829], ["N", "2a", 0.0252, 0.7024, 0.7485], ["N", "2a", 0.1582, 0.7884, 0.7828]], "relaxed_in": "r²SCAN+rVV10", "starting_structure": "a measured one from the Crystallography Open Database"}, "values": {"mean_charges_e": {"C": 0.33, "H": 0.21, "O": -1.24, "N": -0.81}, "charges_of_unlike_sites_e": {"C1": -0.03, "C2": -0.05, "C3": -0.04, "C4": 0.69, "C5": 1.45, "C6": -0.02, "C7": -0.04, "C8": 1.68, "C9": -0.01, "C10": -0.02, "C11": -0.02, "H1": 0.09, "H2": 0.48, "H3": 0.06, "H4": 0.08, "H5": 0.04, "H6": 0.07, "H7": 0.07, "H8": 0.63, "H9": 0.05, "H10": 0.05, "H11": 0.66, "H12": 0.01, "H13": 0.63, "H14": 0.07, "N1": -0.84, "N2": -0.77}, "mean_basin_volumes_Å3": {"C": 9.2, "H": 4.9, "O": 17.0, "N": 13.0}}, "ground_state": {"method": "r²SCAN+rVV10", "program": "our DFT code", "energy_above_hull_meV_per_atom": 181, "magnetic_order": "none"}, "notes_on_the_results": {"notes": ["The remaining notes are on the crystal's structure and ground state.", "Its volume ends 6% smaller than in the measured structure from which it began. The calculation leaves out thermal and zero-point expansion."]}, "run_times": {"this_property": ["Our DFT code, r²SCAN+rVV10 single point with Bader charges (62 atoms, 84 k-points): 63 s on 16 vCPUs (Intel Xeon)."]}}